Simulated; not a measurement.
{"formula": "GdPtP", "space_group": "P-6m2", "property": "relaxed structure and formation energy", "method": {"name": "r²SCAN", "program": "our DFT code", "known_error": "On compounds other than oxides and halides in our tests, it missed measured formation enthalpies by 0.06 eV per atom and volumes by 1.6% on average. Its competing phases and elements may have used any of our builds. Put on one zero, their energies agreed within 0.13 meV per atom in nine of ten, but about one magnetic run in fifty ended in another state."}, "notes": ["A learned potential took the relaxation's first steps, and DFT finished it. No distortion of lower symmetry was looked for, except any that an order of spins or orbitals brings, so the crystal may be unstable against one.", "The values with spin–orbit coupling rest on a further run, with no atom moved and the spins started along c. All the others leave it out. In our tests on six compounds, our DFT code and VASP differed by 0.01 eV per atom on average in the coupling's effect on the formation energy.", "The hull is built from a list of measured and predicted phases of these elements, in the same method. Most of those were relaxed by a learned potential and then loosely by DFT, which in a few left the potential's cell as it was.", "In our tests the cohesive energies of 22 transition metals missed by 0.4 eV per atom on average, and a compound carries its elements' errors in proportion.", "The states at the Fermi level are averaged over about 0.1 eV.", "r²SCAN can choose the wrong magnetic order in a metal."], "caution": "Some of these results are doubtful; see the notes after them.", "structure": {"cell": {"a": 4.125, "c": 3.955}, "sites": [["Gd", "1a", 0, 0, 0], ["Pt", "1d", "1/3", "2/3", 0.5], ["P", "1f", "2/3", "1/3", 0.5]], "relaxed_in": "r²SCAN", "before_relaxation": {"source": "a calculated one from the Materials Project", "space_group": "P-6m2", "cell": {"a": 4.123, "c": 3.961}, "sites": [["Gd", "1a", 0, 0, 0], ["Pt", "1d", "1/3", "2/3", 0.5], ["P", "1f", "2/3", "1/3", 0.5]]}}, "values": {"formation_energy_eV_per_atom": -1.483, "energy_above_hull_meV_per_atom": 0, "cohesive_energy_eV_per_atom": 5.85, "band_gap_eV": 0.0, "states_at_fermi_level_per_eV_per_atom": 0.28, "unenhanced_sommerfeld_coefficient_mJ_per_K2_per_mol_of_atoms": 0.66, "density_g_per_cm3": 10.92, "volume_Å3_per_atom": 19.42, "magnetic_order": "ferromagnetic", "kind_of_order_is_decided_in_this_method": true, "net_moment_μB_per_formula_unit": 7.23, "formation_energy_with_spin_orbit_eV_per_atom": -1.47, "band_gap_with_spin_orbit_eV": 0.0, "states_at_fermi_level_with_spin_orbit_per_eV_per_atom": 0.29, "dimensions_of_bonding": 3, "is_polar": false, "nearest_neighbours_Å": {"Pt–P": 2.38, "Gd–Pt": 3.1}, "neighbours": {"Gd": "6 Pt at 3.10 Å and 6 P at 3.10 Å [GdP₆ trigonal prism]", "Pt": "3 P at 2.38 Å and 6 Gd at 3.10 Å [PtP₃ trigonal plane]", "P": "3 Pt at 2.38 Å and 6 Gd at 3.10 Å"}, "shortest_distances_of_other_pairs_Å": {"Gd–Gd": 3.96, "Pt–Pt": 3.96}, "lowest_mixture_of_other_formulas": [{"formula": "GdPt3P", "space_group": "P4/nmm", "share_of_atoms": 0.556, "formation_energy_eV_per_atom": -1.084, "structure_is_by_analogy": true}, {"formula": "GdP", "space_group": "Fm-3m", "share_of_atoms": 0.444, "formation_energy_eV_per_atom": -1.79, "structure_is_from": "the Materials Project"}], "energy_above_that_mixture_meV_per_atom": -86}, "notes_on_the_results": {"notes": ["Through its 6 P, Gd shares faces with 2 Gd, edges with 6 Gd and 6 Pt, and corners with 12 Gd (Gd–P–Gd 135°) and 6 Pt. Through its 3 P, Pt shares edges with 6 Gd, and corners with 6 Gd and 6 Pt (Pt–P–Pt 120°).", "The formation energy is relative to ferromagnetic hcp Gd, fcc Pt and black P (measured enthalpies usually start from red P or else from white P, which lies higher).", "Another structure of this formula, one built by analogy with a form of LaPtP, in space group P6_3/mmc, lies 4 meV per atom above the crystal, which counts as a tie, and has nearly the same volume.", "The relaxed crystal is itself among the listed phases, one from the Materials Project, and the Materials Project or the COD lists a sample in its space group."]}, "run_times": {"relaxation_and_ground_state": ["Our DFT code, r²SCAN single point, 6 runs (spin-polarised): from 8 s (3 atoms, 6×6×6 k-mesh) to 26 s (6 atoms, 500 k-points, light settings) on 4 vCPUs (AMD EPYC), summing to 89 s.", "Our DFT code, r²SCAN single point, 4 runs (spin-polarised): from 21 s (12 atoms, 360 k-points, light settings) to 36 s (6 atoms, 2,916 k-points) on 16 vCPUs (AMD EPYC), summing to 1.7 min.", "Our DFT code, r²SCAN relaxation (3 atoms, 810 k-points, spin-polarised, 5 steps): 14 s on 4 vCPUs (AMD EPYC).", "Our DFT code, r²SCAN relaxation, 2 runs (3 atoms, spin-polarised, 4 steps): 15 s (4,352 k-points) and 19 s (18×18×18 k-mesh) on 16 vCPUs (AMD EPYC).", "Our DFT code, r²SCAN single point with band energies (3 atoms, 18×18×18 k-mesh, bands at 288 k-points, spin-polarised): 16 s on 16 vCPUs (AMD EPYC).", "Our DFT code, r²SCAN single point with density of states (3 atoms, 2,940 k-points, spin-polarised): 27 s on 4 vCPUs (AMD EPYC).", "Our DFT code, r²SCAN+SOC single point with density of states (3 atoms, 2,940 k-points): 1.7 min on 16 vCPUs (AMD EPYC).", "Together these used 77 vCPU-minutes."]}}